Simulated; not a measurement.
{"formula": "AgPb5Br12", "space_group": "C2/m", "property": "magnetic ground state among collinear orders", "method": {"name": "r²SCAN+rVV10", "program": "dft", "known_error": "On insulators without a U in our tests, it told rightly whether a magnet has a net moment or is an antiferromagnet in 124 of 135, missed measured ordered moments by 0.4 μB on average, and gave an order to 9 of 22 that really have none. Its competing phases and elements may have used any of our builds. Put on one zero, their energies agreed within 0.13 meV per atom in nine of ten, but about one magnetic run in fifty ended in another state."}, "notes": ["The moments are spins alone, and a site's is that within a sphere whose radius is about 0.4 of its atom's shortest bond.", "A label such as Br3 counts that element's sites, in the structure's order.", "The values with spin–orbit coupling rest on a further run, with no atom moved and the spins started along c. All the others leave it out.", "Without a U, the gap in r²SCAN+rVV10 of a compound with moments on an open d shell can be several times too narrow."], "caution": "Some of these results are doubtful; see the notes after them.", "values": {"magnetic_order": "antiferromagnetic", "kind_of_order_is_decided_in_this_method": false, "net_moment_μB_per_formula_unit": 0.0, "site_moments_μB": {"Ag": [0.31, -0.31], "Br3": [0.13, -0.13]}, "with_spin_orbit": {"sizes_of_spin_moments_μB": {"Ag": 0.31}}, "without_it_on_the_same_k_points": {"sizes_of_spin_moments_μB": {"Ag": 0.31}}, "list_of_orders": [{"order": "the ground state's order (spins opposed in none of the Ag–Ag pairs at 7.52 Å and all at 12.77 Å)", "energy_meV_per_magnetic_atom": -0.3}, {"order": "spins opposed in half of the Ag–Ag pairs at 7.52 Å and all at 12.77 Å", "energy_meV_per_magnetic_atom": -0.3}, {"order": "spins opposed in all of the Ag–Ag pairs at 7.52 Å and all at 12.77 Å", "energy_meV_per_magnetic_atom": -0.1}, {"order": "parallel spins", "energy_meV_per_magnetic_atom": 0}]}, "structure": {"cell": {"a": 7.582, "b": 12.984, "c": 12.769, "beta": 103.51}, "sites": [["Ag", "2a", 0, 0, 0], ["Pb", "2d", 0, 0.5, 0.5], ["Pb", "4g", 0, 0.3398, 0], ["Pb", "4h", 0, 0.1667, 0.5], ["Br", "4i", 0.1158, 0, 0.3654], ["Br", "4i", 0.2902, 0, 0.8637], ["Br", "8j", 0.1957, 0.1437, 0.121], ["Br", "8j", 0.1136, 0.3324, 0.3618]], "relaxed_in": "r²SCAN+rVV10", "starting_structure": "a calculated one from the Alexandria database"}, "ground_state": {"method": "r²SCAN+rVV10", "program": "dft", "energy_above_hull_meV_per_atom": 51}, "notes_on_the_results": {"notes": ["By their coarse meshes of k-points, the list's energies can be several meV off.", "The crystal's relaxation moved far from the starting structure.", "The magnetic order is undecided, since the lowest states are too close to rank with confidence. One of them has a net moment of 1.0 μB per formula unit, and the values are for another. Spins are parallel out to 7.58 Å, and opposed in all of the Ag–Ag pairs at 12.77 Å and in none at 12.98 Å. The spins form alternating (001) layers, 12.4 Å apart. With its spins parallel, the net moment is 1.00 μB per formula unit, which counts the spin outside the spheres too. The spins lie 7.5 Å or more apart and hardly couple, so they would be paramagnetic at all but the lowest temperatures.", "This is the lowest state found from ten collinear starts. The list's distances and energies, per Ag, are from rougher runs with fewer k-points, on the structure relaxed from parallel spins. With the full k-points, and relaxed only where that promised a gain, this state lies 0.4 meV per Ag below parallel spins. Relaxing this order promised next to no gain, so its structure is the one to which the parallel start relaxed. In the rougher runs, an opposed order at −0.1 meV per Ag has a gap in r²SCAN+rVV10 that is 0.06 eV wider than parallel spins'. The list leaves out further states, from 0.0 up.", "The ground state's band edges weren't searched for again with spin–orbit coupling, so its gap with that may be too wide."]}}